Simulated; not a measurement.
{"material": "amorphous SiO₂/largely crystalline HfO₂ with an oxide layer of Sr, at 10.9×10¹⁴ cations/cm²", "family": "thinner and thicker dipole layers between amorphous silica and largely crystalline hafnia", "design": {"dopant": "Sr", "codopant": null, "share": 50, "cations": 12}, "added_cations_1e14_per_cm2": {"Sr": 10.88}, "method": "Learned potentials made this structure. NEP89 quenched the two films, and PET-MAD relaxed them, and then, with every mass set to 25 u, melted the middle of the stack at 5000 K, held it at 3200 K for 4.5 ps, cooled it to 1400 K in 9 ps and then to 100 K, and relaxed it. r²SCAN at 500 eV (PAW, Γ point, dipole correction) then relaxed it for up to 12 steps, towards 0.12 eV/Å. Atoms tagged 0 stayed where the potentials put them, and those tagged 2 moved as one body. The undoped stacks' and crystalline oxides' values were calculated beforehand in the DFT code, with the same PAW files. A threshold shift is the vacuum step of a blank, which is the same stack with a layer of HfO₂, less this stack's. The blank's layer has as many cations as this one. What HSE06 adds to the blank is taken from a blank with eight. No cell was tested for whether bonds still join the silica to the hafnia.", "check_against_measurements": "At this dose the method failed its check. With La, Al and Y, mean shifts from the blank were 0.37 V off, where predicting no shift gives 0.29, though the three came out in the measured order. From the stack with no layer, which wasn't the check's zero, they were 0.20 V off. The measured values were interpolated or scaled from other doses, and the other elements and quantities are unchecked at this one. Measured with Sr alone, in other stacks: the most negative of five caps of unknown dose (Kirsch et al., Applied Physics Letters, 2008), whose shifts were 0.25 to 0.6 V in size (Sivasubramani et al., VLSI Symposium 2007).", "limits": "There is no silicon channel, gate metal or fixed charge, and the layer was put at the interface by hand. The potentials have no explicit long-range electrostatics. PET-MAD's energies favour large dipoles more than r²SCAN's do, so it probably exaggerates differences between layers. The slab's free faces can set its gap. The melt's height is fixed by an assumed volume for each oxide, which the added thickness mostly repeats.", "note": "This is one small glass. Its step scatters from glass to glass by 0.6 to 1.2 V, depending on the layer, so only the mean of many is a prediction. A state's shares are as the DFT code divides it among the atoms, and another division would give other shares.", "zero_of_the_shifts": "The blank only adds HfO₂ to HfO₂, which should shift nothing, yet its vacuum step lies 0.41 ± 0.05 V from that of the stack with no layer, for an unknown cause. So the zero of these shifts is unsure by about that much, and those from the blank were mostly more negative than the measured ones.", "threshold_shift_of_all_cells_V": {"mean": -1.608, "standard_error": 0.092, "cells": 128, "mean_from_the_stack_with_no_layer": -1.198}, "r2SCAN": {"vacuum_step_hafnia_less_silica_eV": -1.607, "slab_gap_eV": 3.866, "highest_filled_state_shares": {"Si": 0.0, "O": 0.94, "Hf": 0.04, "Sr": 0.02}, "lowest_empty_state_shares": {"Si": 0.0, "O": 0.4, "Hf": 0.6, "Sr": 0.0}, "threshold_shift_V": -0.329, "largest_force_left_eV_per_angstrom": 0.093, "dopants": {"Sr": {"effective_coordination_number": 5.3, "oxygen_bond_angstrom": 2.525, "share_of_its_oxygens_on_Si": 0.54, "share_of_its_oxygens_on_Hf": 0.51}}, "Si_O_Si_bridges": 41, "oxygens_on_one_Si": 15, "O_O_bonds": 0}, "structure_from_the_learned_potentials": {"cell_angstrom": [10.5, 10.5, 31.0], "elements": "Si O Si Si Si O O Si O O Si O O O O O Si O Si O O O O Si O Si Si O O O O Si O O O Si Si Si O O O Si Si Si Si O Si O O O O O O Si O O Si O O O O O O O O O Si O O Si O O Hf Hf O O O O Hf O Hf O O O O O O O Hf O O O O Hf Hf O O O Hf Hf O O Hf Hf O O O Hf O O O O O O O Hf Hf O Hf O O O O O O O O Hf O Hf O Hf Hf O O Hf O Hf O Hf O Hf Hf O O O Sr Sr O O Sr O Sr O Sr Sr Sr Sr O Sr O O O O Sr Sr O Sr", "tags": "000101000001100001110101011000110100001110110110101011000011010011101011212221211122111211212222122122212211221122212211112211121211211221221111111111111111111111111111", "positions_angstrom": [[4.517, 4.554, 6.46], [3.075, 4.313, 7.154], [4.161, 9.939, 6.478], [1.324, 0.282, 14.422], [8.043, 7.101, 6.543], [4.056, 0.765, 10.578], [4.951, 3.144, 5.804], [3.866, 0.668, 8.958], [1.1, 3.578, 8.82], [8.564, 9.489, 8.909], [5.426, 1.963, 6.821], [10.376, 8.9, 10.88], [8.468, 0.262, 11.213], [9.339, 2.092, 8.549], [1.422, 2.11, 6.713], [8.844, 5.83, 5.947], [1.598, 0.598, 7.294], [0.858, 1.707, 15.014], [2.948, 1.306, 11.997], [7.876, 8.203, 11.14], [9.036, 8.365, 6.605], [1.474, 9.724, 15.589], [6.899, 2.22, 7.386], [2.707, 5.648, 15.188], [2.257, 0.732, 8.772], [7.31, 1.212, 16.343], [8.836, 9.398, 10.518], [7.51, 6.721, 8.041], [4.508, 1.939, 8.175], [8.569, 0.456, 6.652], [3.324, 6.723, 14.063], [2.795, 6.865, 12.533], [5.689, 4.797, 7.567], [8.714, 7.363, 13.52], [2.621, 10.382, 6.258], [6.006, 6.187, 8.34], [9.541, 4.578, 6.662], [8.461, 1.982, 7.167], [0.022, 4.121, 13.257], [5.045, 4.338, 11.652], [1.929, 8.21, 12.262], [9.264, 9.726, 7.442], [5.544, 3.185, 12.716], [5.392, 5.885, 11.418], [1.624, 3.633, 7.268], [2.063, 2.753, 12.073], [0.995, 9.508, 11.91], [5.227, 0.574, 6.006], [1.247, 6.142, 15.593], [0.638, 4.596, 6.403], [5.864, 6.079, 9.904], [5.017, 7.252, 7.619], [0.273, 10.096, 13.283], [7.4, 7.764, 12.7], [9.304, 4.631, 8.296], [4.519, 5.859, 5.469], [5.155, 7.275, 5.992], [0.322, 10.137, 7.486], [7.047, 0.997, 17.985], [6.624, 6.319, 12.39], [6.736, 7.377, 5.608], [4.107, 6.862, 11.596], [4.384, 8.617, 5.571], [4.37, 9.854, 8.117], [1.83, 5.575, 12.119], [9.724, 3.691, 10.71], [1.582, 4.094, 12.887], [8.979, 3.137, 6.146], [6.386, 8.832, 13.315], [10.008, 3.449, 9.181], [4.419, 1.95, 12.622], [2.465, 4.25, 14.26], [3.684, 2.885, 24.01], [2.183, 6.506, 21.386], [8.927, 1.474, 23.525], [3.686, 1.513, 25.485], [1.936, 4.003, 23.708], [8.898, 7.676, 19.669], [0.185, 2.889, 24.006], [1.303, 5.085, 20.384], [5.561, 1.477, 21.424], [4.112, 9.721, 17.802], [5.432, 1.475, 23.524], [3.681, 6.773, 25.456], [9.055, 5.114, 19.938], [0.164, 2.623, 21.84], [7.195, 0.257, 21.442], [1.939, 9.26, 23.696], [5.416, 6.743, 21.39], [7.884, 2.676, 15.971], [7.184, 4.334, 25.529], [0.195, 10.487, 21.798], [3.68, 4.331, 25.531], [0.187, 8.143, 23.977], [5.432, 5.481, 25.094], [8.932, 4.0, 23.714], [7.126, 2.795, 21.871], [3.69, 9.569, 25.515], [8.937, 0.219, 25.102], [0.219, 9.066, 20.04], [5.432, 4.001, 23.718], [0.186, 4.333, 25.523], [7.187, 8.14, 23.981], [7.998, 6.449, 18.204], [0.183, 6.773, 25.448], [5.43, 6.728, 23.502], [3.641, 2.191, 21.843], [8.744, 6.608, 21.379], [5.441, 9.258, 23.699], [1.936, 6.733, 23.498], [1.618, 2.246, 19.713], [0.168, 7.565, 21.682], [7.181, 1.515, 25.486], [0.188, 9.571, 25.515], [0.186, 1.514, 25.476], [7.276, 3.796, 20.006], [3.688, 8.141, 23.978], [7.181, 6.773, 25.457], [4.999, 1.058, 18.126], [2.211, 7.563, 19.688], [0.365, 8.837, 18.099], [3.901, 5.46, 21.116], [8.928, 6.73, 23.499], [7.191, 9.57, 25.52], [5.341, 7.732, 19.681], [7.001, 7.718, 17.159], [9.357, 10.448, 19.727], [1.936, 5.481, 25.087], [5.624, 1.058, 16.032], [7.181, 2.887, 24.012], [6.951, 5.422, 21.206], [9.002, 1.111, 21.368], [8.934, 5.481, 25.089], [4.87, 0.119, 20.071], [6.756, 4.864, 18.356], [5.439, 0.219, 25.103], [1.94, 1.477, 23.523], [0.106, 3.61, 19.761], [8.936, 9.258, 23.697], [1.939, 0.219, 25.1], [7.226, 7.866, 21.869], [1.783, 1.26, 21.416], [3.725, 8.95, 19.627], [9.206, 6.008, 16.822], [2.736, 0.548, 13.55], [8.003, 10.39, 15.733], [9.718, 5.929, 11.705], [7.218, 9.454, 19.372], [1.753, 0.295, 11.318], [3.733, 5.279, 16.37], [6.158, 0.247, 11.821], [3.509, 2.134, 17.548], [9.322, 2.07, 12.482], [0.605, 3.918, 17.922], [10.148, 3.875, 15.749], [9.69, 8.486, 15.586], [6.316, 4.82, 15.942], [1.392, 0.611, 17.618], [6.94, 2.494, 12.372], [0.98, 6.432, 17.882], [3.718, 8.04, 21.832], [5.388, 3.766, 14.187], [5.549, 2.64, 19.68], [2.078, 10.154, 20.097], [3.684, 2.334, 15.133], [5.711, 9.066, 15.656], [8.833, 2.527, 19.829], [3.39, 3.98, 19.096]]}, "structure_after_r2SCAN": {"cell_angstrom": [10.5, 10.5, 31.0], "elements": "Si O Si Si Si O O Si O O Si O O O O O Si O Si O O O O Si O Si Si O O O O Si O O O Si Si Si O O O Si Si Si Si O Si O O O O O O Si O O Si O O O O O O O O O Si O O Si O O Hf Hf O O O O Hf O Hf O O O O O O O Hf O O O O Hf Hf O O O Hf Hf O O Hf Hf O O O Hf O O O O O O O Hf Hf O Hf O O O O O O O O Hf O Hf O Hf Hf O O Hf O Hf O Hf O Hf Hf O O O Sr Sr O O Sr O Sr O Sr Sr Sr Sr O Sr O O O O Sr Sr O Sr", "tags": "000101000001100001110101011000110100001110110110101011000011010011101011212221211122111211212222122122212211221122212211112211121211211221221111111111111111111111111111", "positions_angstrom": [[4.517, 4.554, 6.46], [3.075, 4.313, 7.154], [4.161, 9.939, 6.478], [1.444, 0.132, 14.406], [8.043, 7.101, 6.543], [4.116, 0.732, 10.564], [4.951, 3.144, 5.804], [3.866, 0.668, 8.958], [1.1, 3.578, 8.82], [8.564, 9.489, 8.909], [5.426, 1.963, 6.821], [10.457, 8.802, 10.833], [8.575, 0.148, 11.262], [9.339, 2.092, 8.549], [1.422, 2.11, 6.713], [8.844, 5.83, 5.947], [1.598, 0.598, 7.294], [1.018, 1.562, 15.018], [3.046, 1.169, 11.992], [7.97, 8.095, 11.113], [9.036, 8.365, 6.605], [1.589, 9.561, 15.565], [6.899, 2.22, 7.386], [2.882, 5.455, 15.154], [2.257, 0.732, 8.772], [7.508, 1.025, 16.323], [8.911, 9.308, 10.507], [7.51, 6.721, 8.041], [4.508, 1.939, 8.175], [8.569, 0.456, 6.652], [3.434, 6.566, 14.041], [2.886, 6.719, 12.522], [5.689, 4.797, 7.567], [8.809, 7.261, 13.508], [2.621, 10.382, 6.258], [6.006, 6.187, 8.34], [9.541, 4.578, 6.662], [8.461, 1.982, 7.167], [0.167, 3.992, 13.271], [5.11, 4.255, 11.677], [1.941, 8.018, 12.273], [9.264, 9.726, 7.442], [5.632, 3.079, 12.709], [5.472, 5.796, 11.42], [1.624, 3.633, 7.268], [2.133, 2.592, 12.033], [1.073, 9.363, 11.895], [5.227, 0.574, 6.006], [1.411, 5.904, 15.572], [0.638, 4.596, 6.403], [5.894, 6.017, 9.897], [5.017, 7.252, 7.619], [0.38, 9.974, 13.267], [7.498, 7.657, 12.672], [9.304, 4.631, 8.296], [4.519, 5.859, 5.469], [5.155, 7.275, 5.992], [0.322, 10.137, 7.486], [7.277, 0.743, 17.962], [6.711, 6.219, 12.38], [6.736, 7.377, 5.608], [4.191, 6.79, 11.585], [4.384, 8.617, 5.571], [4.37, 9.854, 8.117], [1.977, 5.398, 12.096], [9.735, 3.666, 10.714], [1.719, 3.93, 12.876], [8.979, 3.137, 6.146], [6.49, 8.734, 13.284], [10.008, 3.449, 9.181], [4.506, 1.842, 12.636], [2.65, 4.062, 14.218], [3.909, 2.626, 24.033], [2.413, 6.285, 21.405], [9.152, 1.216, 23.548], [3.911, 1.254, 25.507], [2.162, 3.744, 23.731], [9.141, 7.448, 19.703], [0.41, 2.63, 24.028], [1.528, 4.845, 20.434], [5.788, 1.245, 21.438], [4.363, 9.486, 17.8], [5.658, 1.216, 23.547], [3.907, 6.514, 25.478], [9.279, 4.882, 19.979], [0.384, 2.383, 21.86], [7.426, 0.042, 21.458], [2.164, 9.001, 23.719], [5.644, 6.519, 21.41], [8.065, 2.503, 15.979], [7.41, 4.075, 25.552], [0.422, 10.248, 21.83], [3.906, 4.072, 25.553], [0.413, 7.884, 23.999], [5.658, 5.222, 25.117], [9.158, 3.741, 23.736], [7.338, 2.573, 21.883], [3.916, 9.31, 25.537], [9.163, -0.04, 25.125], [0.456, 8.836, 20.072], [5.658, 3.742, 23.741], [0.412, 4.074, 25.546], [7.412, 7.881, 24.003], [8.244, 6.247, 18.232], [0.409, 6.514, 25.471], [5.655, 6.469, 23.525], [3.86, 1.956, 21.849], [8.97, 6.378, 21.408], [5.667, 8.999, 23.722], [2.162, 6.474, 23.521], [1.811, 1.995, 19.732], [0.404, 7.339, 21.72], [7.407, 1.256, 25.509], [0.414, 9.312, 25.537], [0.412, 1.255, 25.498], [7.503, 3.574, 20.023], [3.914, 7.882, 24.001], [7.407, 6.514, 25.48], [5.228, 0.832, 18.128], [2.448, 7.332, 19.702], [0.597, 8.621, 18.127], [4.131, 5.24, 21.126], [9.154, 6.471, 23.522], [7.416, 9.311, 25.542], [5.575, 7.505, 19.696], [7.295, 7.573, 17.21], [9.6, 10.23, 19.751], [2.161, 5.222, 25.11], [5.822, 0.893, 16.036], [7.407, 2.628, 24.034], [7.175, 5.198, 21.22], [9.233, 0.89, 21.388], [9.159, 5.222, 25.112], [5.104, -0.122, 20.086], [7.012, 4.652, 18.365], [5.665, -0.04, 25.126], [2.166, 1.218, 23.546], [0.322, 3.39, 19.782], [9.162, 8.999, 23.72], [2.165, -0.04, 25.123], [7.454, 7.631, 21.886], [2.003, 1.016, 21.437], [3.967, 8.724, 19.619], [9.443, 5.826, 16.847], [2.852, 0.392, 13.534], [8.194, 10.226, 15.664], [9.894, 5.844, 11.759], [7.458, 9.23, 19.41], [1.898, 0.101, 11.303], [3.921, 5.113, 16.33], [6.252, 0.153, 11.792], [3.726, 1.903, 17.575], [9.392, 1.997, 12.472], [0.823, 3.711, 17.949], [10.346, 3.702, 15.763], [9.853, 8.292, 15.607], [6.508, 4.601, 15.963], [1.556, 0.409, 17.629], [7.019, 2.396, 12.322], [1.246, 6.215, 17.874], [3.951, 7.8, 21.858], [5.526, 3.615, 14.202], [5.787, 2.394, 19.671], [2.32, 9.919, 20.127], [3.847, 2.145, 15.151], [5.982, 8.89, 15.67], [9.054, 2.303, 19.843], [3.592, 3.694, 19.196]]}, "run_times": ["melt and quench of 2 cells with the learned potential PET-MAD, 64 runs (168 atoms): 3,206 to 5,577 s each on 4 vCPUs (AMD EPYC, Intel Xeon).", "r²SCAN relaxation, 128 runs (168 atoms): 98 to 1,326 s each on 16 vCPUs (AMD EPYC, Intel Xeon).", "HSE06 single point, 4 runs (168 atoms): 426 to 1,154 s each on 16 vCPUs (AMD EPYC, Intel Xeon)."]}